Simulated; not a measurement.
{"title": "CCl₄(g) → CCl₃* + Cl*, at the two atoms of one dimer (bare In and bare P) on InP(001)-2×4 with mixed dimers", "sort": "dissociative adsorption", "process": "epitaxy on InP from the vapour, or its doping, pretreatment or contamination", "equation": "CCl₄(g) → CCl₃* + Cl*", "surface": "InP(001)-2×4 with mixed dimers: one In–P dimer on a whole layer of paired In atoms. It is clean. The site is the two atoms of one dimer (In and P), which are bare. In the equation, * marks a group on the surface.", "molecules": ["carbon tetrachloride"], "series": [{"series": "dissociative adsorption, as the reaction changes (crystal: InP; face: (001)-2×4 with mixed dimers; cover of the other sites: none; at the two atoms of one dimer (bare In and bare P))", "what_changes": "the reaction", "here": "CCl₄(g) → CCl₃* + Cl*"}, {"series": "dissociative adsorption, as the crystal changes (reaction: CCl₄(g) → CCl₃* + Cl*; face: (001)-2×4 with mixed dimers; cover of the other sites: none; site: the two atoms of one dimer)", "what_changes": "the crystal", "here": "InP, at the two atoms of one dimer (bare In and bare P)"}, {"series": "dissociative adsorption, as the face changes (reaction: CCl₄(g) → CCl₃* + Cl*; crystal: InP; cover of the other sites: none)", "what_changes": "the face", "here": "(001)-2×4 with mixed dimers, at the two atoms of one dimer (bare In and bare P)"}], "method": {"slab": "The slab has 7 atomic layers, and was built at the bulk's r²SCAN+rVV10 lattice constants. Its lowest two layers are held, as is the underside's ending of H on three dangling bonds in four. The top's reconstruction and cover were chosen, and weren't tested against others. For this record DFT relaxed all but the 56 held atoms of the slab's 124 (In₅₀P₅₀H₂₄), in a periodic cell of 16.65 by 16.65 Å at 90° (2.77 nm²) that is 27.5 Å high.", "dft": "Plane-wave PAW DFT in our DFT code, with a cutoff of 510 eV (around which the plane waves fade out), the single k-point (0.25, 0.25), Gaussian smearing of 0.02 eV and a dipole correction. Each gas is one molecule in a box, at the same cutoff. Structures were converged on r²SCAN+rVV10's own forces, to 0.03 eV/Å unless a doubt says otherwise, by our optimiser, in which a learned potential only chooses the next point. Each energy is then a single point with a search for lower electronic states, magnetic ones included. The values in HSE06-D3(BJ), rev-vdW-DF2 and RPBE are such single points on r²SCAN+rVV10's structures, and not those methods' own minima or saddles. RPBE has no dispersion term, so can put a state that dispersion binds, as it does a large adsorbed molecule, far too high.", "search": "Paths were searched with the potential PET-MAD (PET-MAD-S 1.6, learned from r²SCAN without spin), with D3(BJ) added. From 2 choices of reacting atoms it relaxed 94 poses with the bonds half made, tried to climb from 2 of them to saddles, and drove the bonds from 10 other starts, and found 4 paths, repeats included. The choices were of these sorts: CCl₃ goes to the In atom and Cl to the P atom; CCl₃ goes to the P atom and Cl to the In atom. One of the lowest paths was then tried in DFT. Each saddle has a negative curvature in DFT, and was followed down on both sides. A lower path, or another reaction altogether, may exist. Any barrier between the gas and the path's start wasn't searched for in DFT.", "zero_point_terms": "They are harmonic, from the vibrations of 11 atoms at and around the reacting bonds, with all the others held. Each is for r²SCAN+rVV10's own states, and needn't suit a method whose value is between others.", "warnings": "The optimiser's points go through the program's interface for dynamics, which can warn of a trajectory's energy whenever the search jumps to an unrelated structure. A real change of electronic state at a given structure shows against its single point, and is then listed as a doubt."}, "known_errors": ["This sort of step missed our check against measurements. Against 3 measured activation energies of hydrides' and HCl's sticking on Si(001) and Ge(001), with zero-point terms added and the lowest of our mechanisms for each, r²SCAN+rVV10 was off by 0.33 eV on average (98% of their mean size), and too low in each. On the same structures the error was 0.26 eV (77%) in HSE06-D3(BJ), 0.21 eV (62%) in rev-vdW-DF2, 0.19 eV (57%) in RPBE. An apparent activation energy of sticking is only a rough measure of the saddle's energy from the gas.", "In 94 random steps of this kind, a second search with two to four times the tries found a path more than 0.1 eV lower, or one with no barrier, in 6, where barriers averaged 1.0 eV. Six slower ones hadn't ended, and neither search can find a mechanism that wasn't among its routes.", "On our structures, mostly of non-metals, VASP's single points repeated 133 of r²SCAN+rVV10's barriers to 0.008 eV on average (1% of their mean size), and 159 reaction energies to 0.012 eV (1%). A finer k-mesh moved such values by under 0.01 eV on average (under 1%), and by 0.17 eV at most.", "Energies are electronic ones, extrapolated to no smearing, with no zero-point, thermal or entropy terms and no spin–orbit coupling. They hold for this slab and coverage, and the slab's size wasn't varied for this case."], "reacting_bonds": {"site_and_mechanism": "CCl₃ goes to the P atom and Cl to the In atom", "bonds_to_form": ["C125–P3", "Cl126–In2"], "bonds_to_break": ["C125–Cl126"]}, "outcome": "Two saddles were found on the path.", "values": [{"quantity": "barrier", "definition": "The energy of saddle 1 less that of the adsorbed complex. It's the path's largest rise from a minimum to a later saddle. The path itself starts 0.14 eV above the latter, and no barrier between those two was calculated.", "eV": {"r²SCAN+rVV10": 0.35, "HSE06-D3(BJ)": 0.6, "rev-vdW-DF2": 0.32, "RPBE": 0.22}, "agreement": "The slab's 3 methods with dispersion span 0.28 eV, or 80% of r²SCAN+rVV10's value.", "zero_point_term_to_add_eV": {"r²SCAN+rVV10": -0.03}}, {"quantity": "saddle's energy from the gas", "definition": "The energy of saddle 1 less that of the reactants apart. It's negative where the saddle lies below the gas's level.", "eV": {"r²SCAN+rVV10": -0.1, "HSE06-D3(BJ)": 0.1, "rev-vdW-DF2": -0.06, "RPBE": 0.34}, "agreement": "The slab's 3 methods with dispersion disagree on the sign, and span 0.20 eV. RPBE, without dispersion, has the opposite sign to r²SCAN+rVV10.", "zero_point_term_to_add_eV": {"r²SCAN+rVV10": -0.02}}, {"quantity": "reverse barrier", "definition": "The energy of saddle 1 less that of the path's end. It's the largest such rise on the way back from the path's end.", "eV": {"r²SCAN+rVV10": 2.33, "HSE06-D3(BJ)": 2.66, "rev-vdW-DF2": 2.11, "RPBE": 1.8}, "agreement": "The slab's 3 methods with dispersion span 0.55 eV, or 24% of r²SCAN+rVV10's value.", "zero_point_term_to_add_eV": {"r²SCAN+rVV10": -0.03}}, {"quantity": "largest rise", "definition": "Each method's own largest rise from one state to a later one, between the reactants and the products, among the states that it calculated. In r²SCAN+rVV10 it's from the adsorbed complex to saddle 1.", "eV": {"r²SCAN+rVV10": 0.35, "HSE06-D3(BJ)": 0.6, "rev-vdW-DF2": 0.32, "RPBE": 0.34}, "agreement": "The slab's 3 methods with dispersion span 0.28 eV, or 80% of r²SCAN+rVV10's value.", "zero_point_term_to_add_eV": {"r²SCAN+rVV10": -0.03}}, {"quantity": "adsorption energy", "definition": "The energy of the adsorbed complex less that of the reactants apart. It's negative where the gas binds, before it reacts. Only places near the reacting sites were searched.", "eV": {"r²SCAN+rVV10": -0.45, "HSE06-D3(BJ)": -0.5, "rev-vdW-DF2": -0.37, "RPBE": 0.12}, "agreement": "The slab's 3 methods with dispersion agree on the sign, and span 0.13 eV, or 29% of r²SCAN+rVV10's value. RPBE, without dispersion, has the opposite sign to r²SCAN+rVV10.", "zero_point_term_to_add_eV": {"r²SCAN+rVV10": 0.01}}, {"quantity": "reaction energy", "definition": "The energy of the path's end less that of the reactants apart. It's negative where the step releases energy. The product is the minimum in which this path ends, and may not be the lowest.", "eV": {"r²SCAN+rVV10": -2.43, "HSE06-D3(BJ)": -2.56, "rev-vdW-DF2": -2.17, "RPBE": -1.46}, "agreement": "The slab's 3 methods with dispersion agree on the sign, and span 0.39 eV, or 16% of r²SCAN+rVV10's value. RPBE, without dispersion, has the same sign as r²SCAN+rVV10.", "zero_point_term_to_add_eV": {"r²SCAN+rVV10": 0.01}}], "rate_constants": {"about": "log₁₀ of rates in s⁻¹ over one saddle at one site, by harmonic transition-state theory. Each takes its method's energies, and r²SCAN+rVV10's quantum vibrations of the atoms that the zero-point terms cover, with those under 50 cm⁻¹ raised to that. The spread is that of the methods with dispersion. It isn't the whole error, since tunnelling, other paths, anharmonic motion and the other atoms' entropy are left out. None is given where a barrier is too low for the theory, or from a molecule that the method binds by under 3kT. They haven't been checked against measurements, and aren't rates of growth or etching.", "tables": [{"of": "From the gas over saddle 1. It's for a free site and an ideal gas at 1 Torr, and holds while adsorbed molecules mostly desorb again. None is given where they would mostly fill the site.", "rates": [{"celsius": 400, "log10_per_second": {"r²SCAN+rVV10": 2.8, "HSE06-D3(BJ)": 1.3, "rev-vdW-DF2": 2.5, "RPBE": -0.5}, "spread_in_decades": 1.5}, {"celsius": 550, "log10_per_second": {"r²SCAN+rVV10": 2.8, "HSE06-D3(BJ)": 1.6, "rev-vdW-DF2": 2.6, "RPBE": 0.1}, "spread_in_decades": 1.2}, {"celsius": 700, "log10_per_second": {"r²SCAN+rVV10": 2.9, "HSE06-D3(BJ)": 1.9, "rev-vdW-DF2": 2.7, "RPBE": 0.6}, "spread_in_decades": 1.0}]}, {"of": "From the adsorbed complex over saddle 1. The molecule can desorb instead, so this doesn't rank gases by how readily they react.", "rates": [{"celsius": 400, "log10_per_second": {"r²SCAN+rVV10": 10.4, "HSE06-D3(BJ)": 8.5, "rev-vdW-DF2": 10.7, "RPBE": null}, "spread_in_decades": 2.2}, {"celsius": 550, "log10_per_second": {"r²SCAN+rVV10": 10.9, "HSE06-D3(BJ)": 9.4, "rev-vdW-DF2": 11.1, "RPBE": null}, "spread_in_decades": 1.7}, {"celsius": 700, "log10_per_second": {"r²SCAN+rVV10": 11.2, "HSE06-D3(BJ)": 9.9, "rev-vdW-DF2": 11.4, "RPBE": null}, "spread_in_decades": 1.5}]}, {"of": "Backwards from the path's end over saddle 1.", "rates": [{"celsius": 400, "log10_per_second": {"r²SCAN+rVV10": -4.3, "HSE06-D3(BJ)": -6.8, "rev-vdW-DF2": -2.6, "RPBE": -0.3}, "spread_in_decades": 4.2}, {"celsius": 550, "log10_per_second": {"r²SCAN+rVV10": -1.1, "HSE06-D3(BJ)": -3.1, "rev-vdW-DF2": 0.2, "RPBE": 2.1}, "spread_in_decades": 3.3}, {"celsius": 700, "log10_per_second": {"r²SCAN+rVV10": 1.1, "HSE06-D3(BJ)": -0.6, "rev-vdW-DF2": 2.2, "RPBE": 3.8}, "spread_in_decades": 2.8}]}]}, "notes": ["Where two minima follow each other on the path, the saddle between them wasn't located. They can differ in conformation or in bonding."], "states": {"about": "All of these are r²SCAN+rVV10's, unless a key names another method. An atom's number is its place in the cell, and a bonded neighbour is any atom within about 1.3 times the sum of the covalent radii, which at a saddle can be a mere contact. Energies count from the surface before the step, with any arriving gas far away. An imaginary wavenumber is from DFT's curvature along a direction that the optimiser's model gave, so its size is a lower limit. Atoms' moments are Hirshfeld's. A slab's gap and edges are those of the whole thin slab at its k-points, surface states and underside included, so they aren't the material's own. Those points omit Γ, so they can overstate even the slab's gap, and serve only to compare states. Where a molecule has no bound empty level, its LUMO is a state of its box. The dipole is the whole cell's, and is positive where its positive end is on top.", "in_order": [{"state": "the surface before the step", "is": "a minimum", "bonded_neighbours_Å": {"In2": "P3 2.56, In11 2.82, In10 2.82", "P3": "In15 2.56, In14 2.56, In2 2.56"}, "bader_charges_e": {"In2": 0.45, "P3": -0.83}, "gap_eV": {"r²SCAN+rVV10": 1.38, "HSE06-D3(BJ)": 1.7}, "band_edges_from_the_vacuum_eV": {"r²SCAN+rVV10": {"highest_filled": -4.67, "lowest_empty": -3.29}, "HSE06-D3(BJ)": {"highest_filled": -4.77, "lowest_empty": -3.07}}, "dipole_e_Å": 0.25}, {"state": "the arriving gas", "is": "a molecule of CCl₄", "lengths_Å": {"C125–Cl126": 1.77}, "bonded_neighbours_Å": {"C125": "Cl126 1.77, Cl128 1.77, Cl129 1.77, Cl127 1.77", "Cl126": "C125 1.77"}, "bader_charges_e": {"C125": 0.54, "Cl126": -0.13}, "homo_lumo_gap_eV": {"r²SCAN+rVV10": 5.31, "HSE06-D3(BJ)": 6.55}}, {"state": "the adsorbed complex", "is": "a minimum off the path, the lowest that was found with the gas whole, which may lie at another site", "energy_eV": -0.45, "lengths_Å": {"C125–Cl126": 1.81, "Cl126–In2": 2.99, "Cl129–P1": 3.24}, "bonded_neighbours_Å": {"P1": "In7 2.56, In6 2.56, In4 2.57", "In2": "P3 2.58, In10 2.81, In11 2.82, Cl126 2.99", "C125": "Cl127 1.77, Cl128 1.77, Cl129 1.77, Cl126 1.81", "Cl126": "C125 1.81, In2 2.99", "Cl129": "C125 1.77"}, "bader_charges_e": {"P1": -0.83, "In2": 0.5, "C125": 0.51, "Cl126": -0.19, "Cl129": -0.12, "sum over the atoms from the gas": -0.08}, "gap_eV": {"r²SCAN+rVV10": 1.38, "HSE06-D3(BJ)": 1.71}, "dipole_e_Å": 0.36}, {"state": "the path's start", "is": "a minimum", "energy_eV": -0.31, "lengths_Å": {"C125–P3": 4.32, "Cl126–In2": 2.99, "C125–Cl126": 1.81}}, {"state": "saddle 1", "is": "a saddle", "energy_eV": -0.1, "lengths_Å": {"C125–P3": 4.51, "Cl126–In2": 2.53, "C125–Cl126": 2.28}, "angles_deg": {"Cl126–C125–P3": 62, "C125–Cl126–In2": 106}, "imaginary_wavenumber_per_cm": 205, "bonded_neighbours_Å": {"In2": "Cl126 2.53, P3 2.58, In10 2.85, In11 2.87", "P3": "In15 2.55, In14 2.55, In2 2.58", "C125": "Cl128 1.72, Cl127 1.72, Cl129 1.72", "Cl126": "In2 2.53"}, "bader_charges_e": {"In2": 0.61, "P3": -0.81, "C125": 0.47, "Cl126": -0.44, "sum over the atoms from the gas": -0.3}, "moments_muB": {"cell": 0.0, "C125": 0.16}, "gap_eV": {"r²SCAN+rVV10": 0.45, "HSE06-D3(BJ)": 0.7}, "dipole_e_Å": 0.26}, {"state": "intermediate 1", "is": "a minimum", "energy_eV": -0.32, "lengths_Å": {"C125–P3": 4.43, "Cl126–In2": 2.4, "C125–Cl126": 3.28}}, {"state": "intermediate 2", "is": "a minimum", "energy_eV": -0.35, "lengths_Å": {"C125–P3": 3.15, "Cl126–In2": 2.39, "C125–Cl126": 4.3}}, {"state": "saddle 2", "is": "a saddle", "energy_eV": -0.34, "lengths_Å": {"C125–P3": 2.87, "Cl126–In2": 2.39, "C125–Cl126": 4.31}, "angles_deg": {"Cl126–C125–P3": 64, "C125–Cl126–In2": 68}, "imaginary_wavenumber_per_cm": 45, "bonded_neighbours_Å": {"In2": "Cl126 2.39, P3 2.59, In10 2.89, In11 3.02", "P3": "In14 2.55, In15 2.55, In2 2.59", "C125": "Cl129 1.71, Cl128 1.73, Cl127 1.73", "Cl126": "In2 2.39"}, "bader_charges_e": {"In2": 0.74, "P3": -0.74, "C125": 0.39, "Cl126": -0.64, "sum over the atoms from the gas": -0.74}, "moments_muB": {"cell": 0.0, "C125": 0.49, "In11": -0.22, "In2": -0.12, "Cl129": 0.12}, "gap_eV": {"r²SCAN+rVV10": 0.31, "HSE06-D3(BJ)": 0.61}, "dipole_e_Å": -0.45}, {"state": "the path's end", "is": "a minimum", "energy_eV": -2.43, "lengths_Å": {"C125–P3": 1.87, "Cl126–In2": 2.38, "C125–Cl126": 4.08}, "bonded_neighbours_Å": {"In2": "Cl126 2.38, P3 2.75, In11 2.82, In10 2.82", "P3": "C125 1.87, In14 2.61, In15 2.62, In2 2.75", "C125": "Cl129 1.78, Cl128 1.78, Cl127 1.82, P3 1.87", "Cl126": "In2 2.38"}, "bader_charges_e": {"In2": 0.72, "P3": -0.06, "C125": -0.08, "Cl126": -0.64, "sum over the atoms from the gas": -1.32}, "gap_eV": {"r²SCAN+rVV10": 1.31, "HSE06-D3(BJ)": 1.65}, "dipole_e_Å": -0.46}]}, "structures": {"about": "Positions in Å of the reacting groups and the atoms that hold them, with the vacuum along +z. The slab is periodic in its plane, so two bonded atoms may be printed a cell apart. The minima and saddles are r²SCAN+rVV10's.", "the path's start": "In2 8.38 7.41 15.51; P3 8.39 9.96 15.83; In10 6.06 6.26 14.42; In11 10.75 6.30 14.44; In14 6.48 10.33 14.17; In15 10.30 10.32 14.16; C125 7.45 7.66 19.37; Cl126 8.58 6.64 18.40; Cl127 8.26 9.16 19.81; Cl128 6.01 8.00 18.41; Cl129 7.00 6.76 20.82", "saddle 1": "In2 8.40 7.42 15.68; P3 8.39 10.00 15.85; In10 6.15 6.27 14.37; In11 10.71 6.31 14.38; In14 6.49 10.34 14.18; In15 10.28 10.33 14.17; C125 6.74 7.42 19.16; Cl126 8.65 6.75 18.11; Cl127 7.16 8.96 19.79; Cl128 5.57 7.46 17.91; Cl129 6.50 6.20 20.34", "saddle 2": "In2 8.36 7.46 15.91; P3 8.39 10.04 15.83; In10 6.21 6.28 14.39; In11 10.64 6.33 14.28; In14 6.49 10.34 14.15; In15 10.33 10.35 14.19; C125 6.48 10.46 17.92; Cl126 8.76 6.81 18.18; Cl127 5.73 11.95 17.47; Cl128 5.51 9.05 17.67; Cl129 7.38 10.49 19.37", "the path's end": "In2 8.40 6.98 16.00; P3 8.38 9.68 15.50; In10 6.14 6.26 14.47; In11 10.65 6.30 14.45; In14 6.26 10.33 14.11; In15 10.51 10.33 14.13; C125 8.33 10.71 17.06; Cl126 8.46 6.84 18.37; Cl127 8.15 12.46 16.62; Cl128 6.92 10.25 18.05; Cl129 9.82 10.50 18.00"}, "run_times": ["relaxations with the learned potential PET-MAD and D3(BJ) (124 atoms): 37 s on 8 vCPUs (AMD EPYC).", "search for the step's paths with the learned potential PET-MAD and D3(BJ) (129 atoms): 4,781 s on 16 vCPUs (AMD EPYC).", "r²SCAN+rVV10 relaxation in our DFT code, with the learned potential PET-MAD choosing the steps, 4 runs (124 to 129 atoms): 104 to 235 s each on 16 vCPUs (AMD EPYC, Intel Xeon).", "r²SCAN+rVV10 single point in our DFT code, with a search for lower electronic states, 15 runs (124 to 129 atoms): 216 to 1,606 s each on 16 vCPUs (AMD EPYC, AMD EPYC 9755, Intel Xeon).", "r²SCAN+rVV10 relaxation of a molecule in our DFT code, with the learned potential PET-MAD choosing the steps (5 atoms): 31 s on 8 vCPUs (Intel Xeon).", "r²SCAN+rVV10 single point of a molecule in our DFT code, with a search for lower electronic states (5 atoms): 38 s on 8 vCPUs (Intel Xeon).", "r²SCAN+rVV10 search for saddles and their ends in our DFT code, with the learned potential PET-MAD choosing the steps, 2 runs (129 atoms): 13,911 to 55,349 s each on 16 vCPUs (AMD EPYC, Intel Xeon).", "rev-vdW-DF2 single point of a molecule in our DFT code, with a search for lower electronic states (5 atoms): 46 s on 8 vCPUs (Intel Xeon).", "RPBE single point of a molecule in our DFT code, with a search for lower electronic states (5 atoms): 25 s on 8 vCPUs (Intel Xeon).", "HSE06-D3(BJ) single point of a molecule in our DFT code, with a search for lower electronic states (5 atoms): 46 s on 8 vCPUs (Intel Xeon).", "rev-vdW-DF2 single point in our DFT code, with a search for lower electronic states (124 atoms): 137 s on 16 vCPUs (AMD EPYC).", "RPBE single point in our DFT code, with a search for lower electronic states (124 atoms): 253 s on 16 vCPUs (Intel Xeon).", "HSE06-D3(BJ) single point in our DFT code, with a search for lower electronic states (124 atoms): 2,282 s on 16 vCPUs (Intel Xeon).", "rev-vdW-DF2 single points on 4 structures in our DFT code, with a search for lower electronic states (129 atoms): 731 s on 16 vCPUs (AMD EPYC).", "RPBE single points on 4 structures in our DFT code, with a search for lower electronic states (129 atoms): 2,062 s on 16 vCPUs (Intel Xeon).", "HSE06-D3(BJ) single points on 4 structures in our DFT code, with a search for lower electronic states (129 atoms): 170 s on one H100.", "r²SCAN+rVV10 force constants by finite differences in our DFT code, 5 runs (124 to 129 atoms): 1,588 to 25,952 s each on 16 vCPUs (AMD EPYC 9755, Intel Xeon, Intel Xeon 6975P-C).", "r²SCAN+rVV10 force constants by finite differences in our DFT code (5 atoms): 193 s on 8 vCPUs (Intel Xeon)."]}